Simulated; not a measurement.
{"formula": "In2Se3", "space_group": "Imm2", "property": "doping limits", "method": {"name": "r²SCAN+rVV10 supercells of the charged native defects, at one k-point, corrected for their size, and set against HSE06's band edges", "program": "VASP 6.6.1, with our DFT code for the band edges and the permittivity, and pydefect 0.10.1 for the correction", "known_error": "Where two crystals' limits differed by 0.75 eV or more, the one with the lower value had reached the higher measured carrier density in 26 of 26 p-type pairs, mostly against three oxides, and 36 of 47 n-type ones, and in wide gaps the limits can be too hopeful by 0.7 eV or more."}, "notes": ["The limits are from vacancies of In and Se; interstitial In and Se; the antisites Se on In and In on Se. Net charges are in brackets, with any spin. With its electrons paired, each is taken at its usual charges, or, if it has none, at growing charges of both signs, up to one that is too great for it, and beyond 4 only as far as its ions' full charges lead. Unpaired electrons are tried where one of those states has a level for them. A listed state needn't be the defect's stable one anywhere in the gap, and at a high charge may include carriers that the host traps beside it. The supercell has 50 atoms, and its images lie 12.3 Å apart. There, at one mean-value k-point, away from Γ, VASP relaxed 48 defect structures with PBEsol, and then, with r²SCAN+rVV10, each defect's best at each charge that it held. A relaxation stops, often at its first step in the second functional, once it is predicted to gain under 4 meV more in the first or 8 meV in the second, and that gain is counted. One that runs out of steps may have up to 50 meV left. The size correction (after Kumagai and Oba) uses a static permittivity of 9.5 to 16.2 by axis.", "A limit is the Fermi level at which the first of these native defects costs nothing, and says nothing of whether a dopant dissolves or is shallow."], "caution": "The crystal's structure or ground state is in some doubt; see the notes after the results.", "structure": {"cell": {"a": 4.084, "b": 12.31, "c": 5.777}, "sites": [["In", "4d", 0, 0.1584, 0], ["Se", "2a", 0, 0, 0.2767], ["Se", "4d", 0, 0.3473, 0.2102]], "relaxed_in": "r²SCAN+rVV10", "starting_structure": "a guess, made by putting other elements into another crystal's structure, and relaxing or resizing it with learned potentials"}, "values": {"host_band_gap_eV": 1.13, "p_type_limit_above_valence_band_eV": -0.05, "n_type_limit_below_conduction_band_eV": -0.6, "growth_for_these_limits": "the best for each doping"}, "ground_state": {"method": "r²SCAN+rVV10", "program": "our DFT code", "energy_above_hull_meV_per_atom": 14, "magnetic_order": "none"}, "notes_on_the_results": {"notes": ["Aligned by the mean electrostatic potential, HSE06's valence-band top lies 0.32 eV below r²SCAN+rVV10's, and its conduction-band bottom 0.19 eV above r²SCAN+rVV10's, whose gap is 0.62 eV with the supercell's settings. The chemical potentials are bounded by the crystal's competing phases, calculated in our DFT code with r²SCAN+rVV10 at 0 K. Any lower form of its own formula is ignored.", "p-type limit: −0.05 eV, counted from the valence-band top into the gap, and so inside the band. Only with the Fermi level there would interstitial In (3+) cost nothing. By HSE06's edges that is too near the edge to tell whether p-type doping is hindered. This is in the growth that favours p-type doping most, with chemical potentials, counted from the elements at 0 K, of −1.65 eV for In and 0.00 eV for Se, in equilibrium with elemental Se.", "In that growth, with the Fermi level at the valence-band top, the formation energies, in the order in which the donors would pin it, are 0.16 eV for interstitial In (3+), 2.59 eV for In on Se (3+), 1.37 eV for Se on In (+), 2.88 eV for In on Se (2+, spin 1/2), 1.92 eV for interstitial In (+) and 2.01 eV for In on Se (+). Where a defect costs more at a greater charge, by these energies it never takes that charge with the Fermi level in the gap. For In on Se (5+) there is only a rough estimate from PBEsol, by which it would pin the Fermi level later. Interstitial In (3+) has 4 Se at 2.58 to 2.64 Å.", "n-type limit: −0.60 eV, counted from the conduction-band bottom into the gap, and so inside the band. Only with the Fermi level there would the Se vacancy (2−) and the In vacancy (3−) cost nothing. This is in the growth that favours n-type doping most, with chemical potentials, counted from the elements at 0 K, of −0.89 eV for In and −0.50 eV for Se.", "In that growth, with the Fermi level at the conduction-band bottom, the formation energies, in the order in which the acceptors would pin it, are 1.20 eV for the Se vacancy (2−), 1.80 eV for the In vacancy (3−), 1.64 eV for the In vacancy (2−, spin 1/2), 0.98 eV for the Se vacancy (−, spin 1/2), 3.70 eV for In on Se (3−), 2.64 eV for interstitial Se (2−) and 1.78 eV for In on Se (−). Where a defect costs more at a greater charge, by these energies it never takes that charge with the Fermi level in the gap. Around the Se vacancy (2−), its 2 nearest In (at first 2.52 Å away) move about 0.65 Å inwards.", "The Se vacancy (2+), the Se vacancy (+), Se on In (3+) and Se on In (2+) are left out, since each doesn't hold that charge here, and takes electrons from the valence band or from distant atoms. Interstitial In (2+), interstitial Se (−) and In on Se (2−) are left out, since each doesn't hold that charge here, and gives electrons to the conduction band or to distant atoms. Whether a defect holds a charge was tested only in PBEsol or r²SCAN, so a state that is left out might be held with the Fermi level between r²SCAN's band edge and HSE06's. Both limits lie beyond r²SCAN's own band edges, so such a state could pin the Fermi level sooner.", "The remaining notes are on the crystal's structure and ground state.", "The crystal lies 14 meV per atom above another structure of this formula, one built by analogy with a form of In₂S₃, in space group I4_1/amd.", "Another structure of this formula, a measured one (COD 2106380) in space group P6_1, lies 10 meV per atom below the crystal.", "At its size, the gap in r²SCAN+rVV10 is typically 20 to 40% too narrow, by our tests, and can be under half the real one."]}, "run_times": {"this_property": ["Our DFT code, r²SCAN single point, 2 runs (5 atoms): 4 s (64 k-points) and 12 s (243 k-points) on 4 vCPUs.", "Our DFT code, r²SCAN single point with band energies, 2 runs (5 atoms, 144 k-points): 8 s (bands at 8 k-points) and 21 s (bands at 163 k-points) on 4 vCPUs.", "Our DFT code, HSE06 single point with band energies (5 atoms, 135 k-points, bands at 1 k-point): 65 s on 16 vCPUs (Intel Xeon).", "Our DFT code, r²SCAN single point with band energies (5 atoms, 135 k-points, bands at 4 k-points): 9 s on 4 vCPUs (Intel Xeon).", "Our DFT code, r²SCAN DFPT Γ-point phonons, permittivity and Born charges with their ground state (5 atoms, 243 k-points, further k-points of its own for the field's response): 67 s on 16 vCPUs (Intel Xeon).", "pydefect, finite-size charge corrections, 61 runs: 2 to 4 s each on 4 vCPUs, summing to 2.3 min.", "Its runs, timed or not, include those on the perfect crystal, and any on an element, but not those behind its hull of competing phases."]}}